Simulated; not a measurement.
{"formula": "ScAl7N8", "space_group": "Cm", "property": "a calculation that gave no result", "of": {"calculation": "a search for hops in a learned potential", "settings": {"ion": "N", "by": "interstitial"}}, "method": {"name": "a search for hops in a learned potential, for the crystal as relaxed in r²SCAN", "program": "UPET 0.3.1, and the DFT code"}, "notes": ["The remaining notes are on the crystal's structure and ground state.", "The gap in r²SCAN is typically 20 to 30% too narrow, by our tests."], "structure": {"cell": {"a": 10.037, "b": 6.321, "c": 7.426, "beta": 132.42}, "sites": [["Sc", "2a", 0, 0, 0], ["Al", "2a", 0.0914, 0, 0.6677], ["Al", "2a", 0.5068, 0, 0.0055], ["Al", "2a", 0.5827, 0, 0.6645], ["Al", "4b", 0.2544, 0.253, 0.5017], ["Al", "4b", 0.3413, 0.2476, 0.1728], ["N", "2a", 0.2063, 0, 1.0004], ["N", "2a", 0.2828, 0, 0.6683], ["N", "2a", 0.7004, 0, 0.0034], ["N", "2a", 0.762, 0, 0.6476], ["N", "4b", 0.0329, 0.2643, 0.1804], ["N", "4b", 0.4455, 0.2523, 0.5033]], "relaxed_in": "r²SCAN", "starting_structure": "an ordered model of a disordered alloy, made by putting other elements into a structure from the Materials Project or the Crystallography Open Database and relaxing it with the learned potential PET-OMat"}, "ground_state": {"method": "r²SCAN", "program": "dft", "energy_above_hull_meV_per_atom": 84, "magnetic_order": "none"}, "notes_on_the_results": {"notes": ["No barrier is given for interstitial N, since the search in the learned potential failed to reach the saddle of a hop that may decide the barrier, and a second search, in PET-OMat, gave no sound path either. So DFT had no sound path to calculate. The search ran in the learned potential PET-MAD, in a supercell of 64 atoms that repeats every 9.8 Å, with the crystal's lattice held. The interstitial and its saddles were then relaxed again in a cell of 320 atoms (14.9 Å), whose energies are given. The potential has no notion of charge. The interstitial can rest in several forms. Form A is at (0.80, 0.00, 0.08), with 2 Al at 1.87 Å and 1 N at 1.35 Å. Form B, which is 0.14 eV higher, is at (0.18, 0.43, 0.05), with 2 Al at 1.87 Å and 1 N at 1.36 Å. Form C, which is 0.21 eV higher, is at (0.09, 0.30, 0.14), with 1 Al at 1.80 Å, 1 Sc at 2.07 Å and 1 N at 1.35 Å. Form D, which is 0.27 eV higher, is at (0.76, 0.50, 0.13), with 2 Al at 1.81 to 1.94 Å, 1 Sc at 2.11 Å and 1 N at 1.34 Å. Form E, which is 0.38 eV higher, is at (0.82, 0.04, 0.63), with 2 Al at 1.80 to 2.00 Å, 1 Sc at 2.09 Å and 1 N at 1.34 Å. Form F, which is 0.34 eV higher, is at (0.18, 0.11, 0.96), with 2 Al at 1.81 to 1.95 Å, 1 Sc at 2.12 Å and 1 N at 1.34 Å. Form G, which is 0.47 eV higher, is at (0.37, 0.08, 0.73), with 2 Al at 1.86 Å and 1 N at 1.35 Å. Form H, which is 0.46 eV higher, is at (0.26, 0.39, 0.68), with 2 Al at 1.81 to 1.96 Å, 1 Sc at 2.10 Å and 1 N at 1.33 Å. Energies are counted from the interstitial's lowest form. The interstitial's lowest hops are one from form A to form B, of 0.74 Å in the ac plane, with its saddle at 0.28 eV; one from form D to form F, of 0.73 Å, at 0.49 eV; one from form E to form H, of 0.74 Å, at 0.54 eV; one from form G to form G, in which 2 atoms move together, by 0.81 and 0.81 Å, at 0.73 eV; one from form B to form B, of 0.68 Å, at 0.78 eV. Of 80 candidate hops, 32 were followed to a saddle. As the potential relaxes them, without DFT, the hops that it followed to a saddle cross the crystal along [101] at 2.42 eV, which is at best an upper limit. That figure doesn't count as a value. As the potential relaxes it, a form of the interstitial has equivalent places 0.4 Å apart, which the search counts as one. No saddle was sought for the step between them, so if the path needs that step, the barrier may be higher. Halfway along, and roughly relaxed by the potential in the smaller cell, one hop whose saddle wasn't reached lies at 2.11 eV. The search broke down there, so that is no result. Its band had its highest image at 2.80 eV when given up, which is no result either. The search was then repeated with PET-OMat as the potential. As the potential relaxes them, without DFT, the hops that it followed to a saddle cross the crystal along b at 2.05 eV, which is at best an upper limit. That figure doesn't count as a value. Halfway along, and roughly relaxed by the potential in the smaller cell, one hop whose saddle wasn't reached lies at 0.47 eV. The search broke down there, so that is no result. Its band had its highest image at 8.54 eV when given up, which is no result either. Every barrier, place, length and energy here, but the perfect crystal's, comes from structures that the learned potential relaxed and DFT didn't. Fixed settings of the search for hops, unless a run says otherwise: BFGS relaxes the defect's forms to 0.015 eV/Å or for 150 steps, whichever comes first. A band starts with 5 to 9 images between its ends, and has springs of 1 eV/Å² and the improved tangent. FIRE moves it to 0.3 eV/Å or for 25 steps, and then, with its top image climbing and looser limits for the others, to 0.04 eV/Å or for 80 steps. A band that passes a resting place is split there. A top image that hasn't settled is then moved on its own, by BFGS. A hop is given up if its ends relax to other places, if over 0.12 eV/Å is left on its top image, or if an atom jumps over 2.2 Å between images. In a larger cell BFGS relaxes each form and saddle to 0.01 eV/Å or for 110 steps, with a saddle kept from moving along its band. Any band still running 120 minutes into the search is stopped, and so is any relaxation at 180 minutes. Within one search, any second potential only recalculates the energies, with no atom moved, and its figures aren't given here."]}, "run_times": {"this_calculation": ["The learned potential PET-MAD, relaxations and nudged elastic bands for an interstitial's hops (65 atoms, at least 32 paths, minima and saddles relaxed again with 321 atoms): 2.1 h on 16 vCPUs (AMD EPYC).", "The learned potential PET-OMat, relaxations and nudged elastic bands for an interstitial's hops (65 atoms, at least 23 paths, minima and saddles relaxed again with 321 atoms): 2.0 h on 16 vCPUs (AMD EPYC).", "Together these used 67 vCPU-hours."]}}